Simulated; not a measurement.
{"material": "In₀.₂₅Al₀.₃₁₂₅Ga₀.₄₃₇₅N/Al₀.₁₂₅Ga₀.₈₇₅N on GaN(0001)", "family": "junctions of wurtzite nitrides and oxides", "design": {"substrate": "GaN", "face": "0001", "first": "In0.25Al0.3125Ga0.4375N", "second": "Al0.125Ga0.875N"}, "junction": "In₀.₂₅Al₀.₃₁₂₅Ga₀.₄₃₇₅N/Al₀.₁₂₅Ga₀.₈₇₅N on GaN(0001)", "substrate": "GaN", "face": "0001", "method": "VASP. Each layer is strained to the substrate's lattice and relaxed in r²SCAN+rVV10. Its band edges are HSE06's, plus the shift that spin–orbit coupling gives the valence edge in r²SCAN. A superlattice of the two, relaxed in r²SCAN, lines them up. An alloy's conduction edge is the centre of its lowest unfolded valley.", "check_against_measurements": {"summary": "Against ten measured wurtzite junctions, all with GaN or ZnO as one side, changes in the barrier for holes were worse than predicting none. That comes from ScAlN on GaN, which missed a second-hand value (Jin et al., 2020, as quoted by Lonergan et al., 2026) by 0.79 eV. Our DFT code gives the same barrier within 0.01, and the cause is unchecked. Scandium was left out of these rules after that was seen. The other nine missed by 0.07 on average, where their measured barriers average only 0.11 and none is over 0.25, so they miss the bar too. Of four barriers for electrons, two came out at about half the measured value, and one at over twice it. Larger barriers are unchecked, and the gaps weren't scored.", "properties": {"barrier for electrons": {"bar": "missed, with only four measured junctions against the six needed, which were 0.18 eV off on barriers that average 0.33", "least_change_taken_as_resolved": "0.35 eV"}, "barrier for holes": {"bar": "missed, with an error in a change of 0.25 eV, or 0.09 without one junction with scandium, where predicting no change has 0.17 and the bar is half of that", "least_change_taken_as_resolved": "0.35 eV"}}, "failed": {"barrier for holes, counting one junction with scandium, which was then left out of the family": "an error in a change of 0.25 eV, against a bar of 0.09 and 0.17 for predicting no change"}}, "limits": "The atoms are at rest and the interfaces abrupt. Each layer is taken as coherent and uniform, whether or not it could be grown so. This method's gaps are mostly too small, by up to about 0.3 eV in cubic III–V compounds, 0.5 in cubic II–VI ones and 0.9 in ZnO, so it can close a narrow gap that is really open. On this polar face the layers' polarisation gives them fields. The barriers are the steps at the interfaces, without those. An alloy's small cell can split its top valence bands without any strain, which lifts its valence edge. The small cell also mixes the valleys, so the conduction edge can lie 0.3 eV above the cell's lowest level, and is then uncertain by about 0.1. The line-up is the mean over two cuts of the alloy's cell, of which the first is shown.", "definition": "A barrier is the step in energy that a carrier meets in passing from the first layer into the second, as the mean of the superlattice's two interfaces. For electrons it is the second layer's conduction edge less the first's, and for holes the first layer's valence edge less the second's.", "barriers_eV": {"HSE06": {"electrons": 0.463, "holes": 0.102}, "HSE06 with spin–orbit coupling": {"electrons": 0.463, "holes": 0.1}}, "alignment_as_calculated": "of type I, with both carriers in the first layer, though its smaller barrier is near enough to zero for the method's error to change the type", "fields_along_0001_in_the_superlattices_layers_MV_per_cm": [-1.9, 2.0], "first_layer": {"material": "In0.25Al0.3125Ga0.4375N", "cell": "one special quasirandom structure of 32 atoms", "unstrained_a_by_Vegards_law_A": 3.247, "mean_strain_in_plane_percent": -2.0, "strain_along_growth_axis_percent": 1.38, "mean_tensile_stress_in_plane_GPa": -8.1, "mean_bond_lengths_A": {"Al–N": 1.895, "Ga–N": 1.948, "In–N": 2.095}, "band_gap_eV": {"HSE06": 2.902, "HSE06 with spin–orbit coupling": 2.904}, "HSE06_valleys_above_conduction_edge_eV": {"Γ": [0.0], "U": [2.21, 2.15, 2.2], "K": [2.82], "M": [3.2, 3.22, 3.21]}, "r2SCAN_splitting_of_top_two_valence_bands_by_strain_and_the_cells_low_symmetry_eV": 0.125, "structure_before_relaxing": {"cell_A": [[6.364, 0.0, 0.0], [-3.182, 5.511, 0.0], [0.0, 0.0, 10.624]], "symbols": ["Ga", "N", "In", "N", "Al", "N", "Ga", "N", "In", "N", "Ga", "N", "Al", "N", "Al", "N", "Ga", "N", "Al", "N", "In", "N", "Ga", "N", "Al", "N", "Ga", "N", "In", "N", "Ga", "N"], "positions_A": [[0.0, 1.837, 1.328], [0.0, 1.837, 3.32], [1.591, 0.919, 3.984], [1.591, 0.919, 0.664], [0.0, 1.837, 6.64], [0.0, 1.837, 8.632], [1.591, 0.919, 9.296], [1.591, 0.919, 5.976], [-1.591, 4.593, 1.328], [-1.591, 4.593, 3.32], [0.0, 3.674, 3.984], [0.0, 3.674, 0.664], [-1.591, 4.593, 6.64], [-1.591, 4.593, 8.632], [0.0, 3.674, 9.296], [0.0, 3.674, 5.976], [3.182, 1.837, 1.328], [3.182, 1.837, 3.32], [4.773, 0.919, 3.984], [4.773, 0.919, 0.664], [3.182, 1.837, 6.64], [3.182, 1.837, 8.632], [4.773, 0.919, 9.296], [4.773, 0.919, 5.976], [1.591, 4.593, 1.328], [1.591, 4.593, 3.32], [3.182, 3.674, 3.984], [3.182, 3.674, 0.664], [1.591, 4.593, 6.64], [1.591, 4.593, 8.632], [3.182, 3.674, 9.296], [3.182, 3.674, 5.976]]}, "structure_after_relaxing": {"cell_A": [[6.364, 0.0, 0.0], [-3.182, 5.511, 0.0], [0.0, 0.0, 10.641]], "symbols": ["Ga", "N", "In", "N", "Al", "N", "Ga", "N", "In", "N", "Ga", "N", "Al", "N", "Al", "N", "Ga", "N", "Al", "N", "In", "N", "Ga", "N", "Al", "N", "Ga", "N", "In", "N", "Ga", "N"], "positions_A": [[-0.004, 1.862, 1.295], [-0.11, 1.886, 3.23], [1.567, 0.948, 4.073], [1.574, 1.028, 0.592], [-0.024, 1.837, 6.669], [-0.04, 1.872, 8.603], [1.557, 0.919, 9.286], [1.478, 0.848, 6.196], [-1.57, 4.586, 1.318], [-1.576, 4.504, 3.398], [-0.006, 3.651, 4.014], [0.127, 3.638, 0.545], [-1.589, 4.564, 6.685], [-1.568, 4.548, 8.636], [-0.003, 3.653, 9.304], [-0.11, 3.596, 5.994], [3.174, 1.844, 1.304], [3.284, 1.864, 3.266], [4.788, 0.933, 3.888], [4.775, 0.869, 0.716], [3.25, 1.841, 6.706], [3.197, 1.832, 8.815], [4.788, 0.914, 9.408], [4.934, 1.0, 5.77], [1.571, 4.571, 1.318], [1.572, 4.619, 3.27], [3.18, 3.673, 3.953], [3.052, 3.652, 0.662], [1.603, 4.619, 6.663], [1.554, 4.585, 8.783], [3.169, 3.678, 9.375], [3.318, 3.749, 5.886]]}}, "second_layer": {"material": "Al0.125Ga0.875N", "cell": "one special quasirandom structure of 32 atoms", "unstrained_a_by_Vegards_law_A": 3.172, "mean_strain_in_plane_percent": 0.32, "strain_along_growth_axis_percent": -0.09, "mean_tensile_stress_in_plane_GPa": 1.6, "mean_bond_lengths_A": {"Al–N": 1.899, "Ga–N": 1.949}, "band_gap_eV": {"HSE06": 3.467, "HSE06 with spin–orbit coupling": 3.466}, "HSE06_valleys_above_conduction_edge_eV": {"Γ": [0.0], "U": [2.03, 2.03, 2.03], "K": [2.87], "M": [2.89, 2.9, 2.89]}, "r2SCAN_splitting_of_top_two_valence_bands_by_strain_and_the_cells_low_symmetry_eV": 0.006, "structure_before_relaxing": {"cell_A": [[6.364, 0.0, 0.0], [-3.182, 5.511, 0.0], [0.0, 0.0, 10.291]], "symbols": ["Al", "N", "Ga", "N", "Ga", "N", "Ga", "N", "Ga", "N", "Al", "N", "Ga", "N", "Ga", "N", "Ga", "N", "Ga", "N", "Ga", "N", "Ga", "N", "Ga", "N", "Ga", "N", "Ga", "N", "Ga", "N"], "positions_A": [[0.0, 1.837, 1.286], [0.0, 1.837, 3.216], [1.591, 0.919, 3.859], [1.591, 0.919, 0.643], [0.0, 1.837, 6.432], [0.0, 1.837, 8.361], [1.591, 0.919, 9.004], [1.591, 0.919, 5.788], [-1.591, 4.593, 1.286], [-1.591, 4.593, 3.216], [0.0, 3.674, 3.859], [0.0, 3.674, 0.643], [-1.591, 4.593, 6.432], [-1.591, 4.593, 8.361], [0.0, 3.674, 9.004], [0.0, 3.674, 5.788], [3.182, 1.837, 1.286], [3.182, 1.837, 3.216], [4.773, 0.919, 3.859], [4.773, 0.919, 0.643], [3.182, 1.837, 6.432], [3.182, 1.837, 8.361], [4.773, 0.919, 9.004], [4.773, 0.919, 5.788], [1.591, 4.593, 1.286], [1.591, 4.593, 3.216], [3.182, 3.674, 3.859], [3.182, 3.674, 0.643], [1.591, 4.593, 6.432], [1.591, 4.593, 8.361], [3.182, 3.674, 9.004], [3.182, 3.674, 5.788]]}, "structure_after_relaxing": {"cell_A": [[6.364, 0.0, 0.0], [-3.182, 5.511, 0.0], [0.0, 0.0, 10.3]], "symbols": ["Al", "N", "Ga", "N", "Ga", "N", "Ga", "N", "Ga", "N", "Al", "N", "Ga", "N", "Ga", "N", "Ga", "N", "Ga", "N", "Ga", "N", "Ga", "N", "Ga", "N", "Ga", "N", "Ga", "N", "Ga", "N"], "positions_A": [[0.0, 1.84, 1.289], [-0.0, 1.879, 3.19], [1.584, 0.922, 3.846], [1.553, 0.937, 0.676], [0.0, 1.844, 6.422], [-0.0, 1.839, 8.37], [1.587, 0.919, 9.016], [1.589, 0.919, 5.796], [-1.587, 4.592, 1.289], [-1.556, 4.574, 3.244], [-0.0, 3.668, 3.84], [0.0, 3.633, 0.67], [-1.582, 4.589, 6.421], [-1.586, 4.593, 8.376], [-0.0, 3.671, 9.018], [-0.0, 3.671, 5.739], [3.182, 1.836, 1.28], [3.182, 1.838, 3.225], [4.78, 0.922, 3.846], [4.811, 0.937, 0.676], [3.182, 1.835, 6.431], [3.182, 1.834, 8.385], [4.777, 0.919, 9.016], [4.775, 0.919, 5.796], [1.587, 4.592, 1.289], [1.556, 4.574, 3.244], [3.182, 3.676, 3.855], [3.182, 3.677, 0.654], [1.582, 4.589, 6.421], [1.586, 4.593, 8.376], [3.182, 3.676, 9.005], [3.182, 3.674, 5.805]]}}, "superlattice_before_relaxing": {"cell_A": [[6.364, 0.0, 0.0], [-3.182, 5.511, 0.0], [0.0, 0.0, 31.412]], "symbols": ["Ga", "N", "In", "N", "Al", "N", "Ga", "N", "In", "N", "Ga", "N", "Al", "N", "Al", "N", "Ga", "N", "Al", "N", "In", "N", "Ga", "N", "Al", "N", "Ga", "N", "In", "N", "Ga", "N", "Ga", "N", "In", "N", "In", "N", "Ga", "N", "Ga", "N", "Al", "N", "Al", "N", "Ga", "N", "Al", "N", "Ga", "N", "Ga", "N", "Ga", "N", "Ga", "N", "Al", "N", "Ga", "N", "Ga", "N", "Ga", "N", "Ga", "N", "Ga", "N", "Ga", "N", "Ga", "N", "Ga", "N", "Ga", "N", "Ga", "N", "Al", "N", "Ga", "N", "Ga", "N", "Al", "N", "Ga", "N", "Ga", "N", "Ga", "N", "Ga", "N"], "positions_A": [[-0.004, 1.862, 1.295], [-0.11, 1.886, 3.23], [1.567, 0.948, 4.073], [1.574, 1.028, 0.592], [-0.024, 1.837, 6.669], [-0.04, 1.872, 8.603], [1.557, 0.919, 9.286], [1.478, 0.848, 6.196], [-1.57, 4.586, 1.318], [-1.576, 4.504, 3.398], [-0.006, 3.651, 4.014], [0.127, 3.638, 0.545], [-1.589, 4.564, 6.685], [-1.568, 4.548, 8.636], [-0.003, 3.653, 9.304], [-0.11, 3.596, 5.994], [3.174, 1.844, 1.304], [3.284, 1.864, 3.266], [4.788, 0.933, 3.888], [4.775, 0.869, 0.716], [3.25, 1.841, 6.706], [3.197, 1.832, 8.815], [4.788, 0.914, 9.408], [4.934, 1.0, 5.77], [1.571, 4.571, 1.318], [1.572, 4.619, 3.27], [3.18, 3.673, 3.953], [3.052, 3.652, 0.662], [1.603, 4.619, 6.663], [1.554, 4.585, 8.783], [3.169, 3.678, 9.375], [3.318, 3.749, 5.886], [-0.004, 1.862, 11.937], [-0.11, 1.886, 13.871], [1.567, 0.948, 14.714], [1.574, 1.028, 11.233], [-1.57, 4.586, 11.96], [-1.576, 4.504, 14.039], [-0.006, 3.651, 14.655], [0.127, 3.638, 11.186], [3.174, 1.844, 11.946], [3.284, 1.864, 13.907], [4.788, 0.933, 14.529], [4.775, 0.869, 11.357], [1.571, 4.571, 11.959], [1.572, 4.619, 13.911], [3.18, 3.673, 14.594], [3.052, 3.652, 11.304], [0.0, 1.84, 17.251], [0.0, 1.879, 19.152], [1.584, 0.922, 19.808], [1.553, 0.937, 16.637], [0.0, 1.844, 22.384], [0.0, 1.839, 24.332], [1.587, 0.919, 24.978], [1.589, 0.919, 21.758], [-1.587, 4.592, 17.251], [-1.556, 4.574, 19.206], [0.0, 3.668, 19.802], [0.0, 3.633, 16.632], [-1.582, 4.589, 22.383], [-1.586, 4.593, 24.338], [0.0, 3.671, 24.979], [0.0, 3.671, 21.701], [3.182, 1.836, 17.242], [3.182, 1.838, 19.187], [4.78, 0.922, 19.808], [4.811, 0.937, 16.637], [3.182, 1.835, 22.393], [3.182, 1.834, 24.347], [4.777, 0.919, 24.978], [4.775, 0.919, 21.758], [1.587, 4.592, 17.251], [1.556, 4.574, 19.206], [3.182, 3.676, 19.817], [3.182, 3.677, 16.616], [1.582, 4.589, 22.383], [1.586, 4.593, 24.338], [3.182, 3.676, 24.967], [3.182, 3.674, 21.767], [0.0, 1.84, 27.551], [0.0, 1.879, 29.452], [1.584, 0.922, 30.108], [1.553, 0.937, 26.938], [-1.587, 4.592, 27.552], [-1.556, 4.574, 29.507], [0.0, 3.668, 30.102], [0.0, 3.633, 26.932], [3.182, 1.836, 27.542], [3.182, 1.838, 29.487], [4.78, 0.922, 30.108], [4.811, 0.937, 26.938], [1.587, 4.592, 27.552], [1.556, 4.574, 29.507], [3.182, 3.676, 30.117], [3.182, 3.677, 26.917]]}, "superlattice_after_relaxing": {"cell_A": [[6.364, 0.0, 0.0], [-3.182, 5.511, 0.0], [0.0, 0.0, 31.412]], "symbols": ["Ga", "N", "In", "N", "Al", "N", "Ga", "N", "In", "N", "Ga", "N", "Al", "N", "Al", "N", "Ga", "N", "Al", "N", "In", "N", "Ga", "N", "Al", "N", "Ga", "N", "In", "N", "Ga", "N", "Ga", "N", "In", "N", "In", "N", "Ga", "N", "Ga", "N", "Al", "N", "Al", "N", "Ga", "N", "Al", "N", "Ga", "N", "Ga", "N", "Ga", "N", "Ga", "N", "Al", "N", "Ga", "N", "Ga", "N", "Ga", "N", "Ga", "N", "Ga", "N", "Ga", "N", "Ga", "N", "Ga", "N", "Ga", "N", "Ga", "N", "Al", "N", "Ga", "N", "Ga", "N", "Al", "N", "Ga", "N", "Ga", "N", "Ga", "N", "Ga", "N"], "positions_A": [[0.006, 1.875, 1.292], [-0.102, 1.895, 3.233], [1.578, 0.958, 4.066], [1.602, 1.05, 0.63], [-0.016, 1.842, 6.672], [-0.037, 1.872, 8.609], [1.557, 0.917, 9.293], [1.485, 0.853, 6.195], [-1.562, 4.593, 1.305], [-1.565, 4.515, 3.393], [0.004, 3.662, 4.009], [0.153, 3.657, 0.567], [-1.581, 4.57, 6.685], [-1.566, 4.549, 8.641], [-0.004, 3.652, 9.311], [-0.104, 3.6, 5.996], [3.198, 1.861, 1.32], [3.302, 1.877, 3.281], [4.802, 0.944, 3.898], [4.784, 0.883, 0.691], [3.254, 1.846, 6.707], [3.195, 1.831, 8.82], [4.789, 0.913, 9.401], [4.94, 1.004, 5.783], [1.591, 4.59, 1.322], [1.588, 4.634, 3.277], [3.196, 3.687, 3.959], [3.058, 3.659, 0.653], [1.607, 4.62, 6.664], [1.552, 4.581, 8.789], [3.17, 3.678, 9.374], [3.325, 3.755, 5.894], [-0.018, 1.852, 11.944], [-0.138, 1.87, 13.89], [1.574, 0.952, 14.67], [1.567, 1.019, 11.25], [-1.582, 4.575, 11.979], [-1.599, 4.483, 14.072], [0.004, 3.649, 14.637], [0.117, 3.632, 11.2], [3.176, 1.839, 11.936], [3.292, 1.86, 13.896], [4.763, 0.914, 14.561], [4.771, 0.863, 11.349], [1.568, 4.57, 11.951], [1.568, 4.62, 13.9], [3.148, 3.654, 14.611], [3.047, 3.648, 11.304], [-0.033, 1.825, 17.254], [-0.03, 1.872, 19.149], [1.573, 0.912, 19.776], [1.543, 0.925, 16.781], [-0.002, 1.84, 22.378], [0.001, 1.841, 24.327], [1.585, 0.919, 24.984], [1.583, 0.915, 21.735], [-1.599, 4.552, 17.245], [-1.568, 4.551, 19.198], [-0.01, 3.66, 19.797], [0.002, 3.608, 16.598], [-1.588, 4.588, 22.374], [-1.587, 4.595, 24.33], [-0.004, 3.672, 24.983], [-0.004, 3.668, 21.693], [3.199, 1.823, 17.244], [3.187, 1.831, 19.183], [4.768, 0.908, 19.818], [4.804, 0.923, 16.506], [3.171, 1.83, 22.388], [3.178, 1.835, 24.342], [4.777, 0.922, 24.972], [4.768, 0.912, 21.761], [1.578, 4.588, 17.217], [1.545, 4.568, 19.179], [3.17, 3.668, 19.813], [3.159, 3.653, 16.574], [1.576, 4.583, 22.387], [1.584, 4.592, 24.339], [3.184, 3.678, 24.968], [3.173, 3.67, 21.76], [-0.0, 1.845, 27.553], [-0.003, 1.886, 29.45], [1.592, 0.955, 30.108], [1.557, 0.941, 26.945], [-1.585, 4.597, 27.577], [-1.551, 4.582, 29.545], [0.031, 3.673, 30.102], [-0.0, 3.64, 26.936], [3.191, 1.842, 27.544], [3.199, 1.847, 29.486], [4.786, 0.924, 30.134], [4.815, 0.946, 26.927], [1.592, 4.604, 27.544], [1.564, 4.592, 29.486], [3.163, 3.681, 30.126], [3.189, 3.684, 26.918]]}, "run_times": ["r²SCAN+rVV10 relaxation of a strained layer in VASP, 2 runs (32 atoms): 1,412 to 2,069 s each on 16 vCPUs (AMD EPYC).", "r²SCAN and HSE06 levels of a strained layer in VASP, 2 runs (32 atoms): 2,438 to 2,691 s each on 16 vCPUs (AMD EPYC, Intel Xeon).", "r²SCAN levels of a strained layer, without and with spin–orbit coupling, in VASP, 2 runs (32 atoms): 653 to 847 s each on 16 vCPUs (AMD EPYC, Intel Xeon).", "r²SCAN relaxation of the superlattice in VASP, 2 runs (96 atoms): 1,426 to 2,112 s each on 60 vCPUs (Intel Xeon)."]}